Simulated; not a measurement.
{"formula": "Y2HgOsO8", "space_group": "Cmmm", "property": "effective masses", "method": {"name": "r²SCAN without spin–orbit coupling or phonons, as the bare bands' conductivity masses, averaged over each edge's carriers at 300 K", "program": "The DFT code and BoltzTraP2 26.3.1", "known_error": "We have no test on the edges of a gap that may lie between d levels, whose masses depend strongly on the functional."}, "notes": ["A carrier's mass is the harmonic mean over directions.", "The distance to the next band is the least at one k-point, among the states within 0.1 eV of the edge.", "Spin–orbit coupling on its heavy atoms can change the masses markedly.", "Coordinates of k are in the reciprocal axes of the conventional cell.", "The remaining notes are on the crystal's structure and ground state.", "With spin–orbit coupling a gap in r²SCAN is usually too narrow, so it needn't be nearer the real one than the gap without."], "caution": "Some of these results are doubtful; see the notes after them.", "values": {"electron_mass_mₑ": 1.3, "electron_masses_by_direction_mₑ": {"along b": 0.88, "along a": 1.2, "along c": 3.1}, "electron_density_of_states_mass_mₑ": 1.3, "effective_density_of_conduction_states_at_300_K_per_cm3": 3.9e+19, "conduction_bottom_at": "zone-boundary point k = (0, 0, 0.5)", "distance_to_the_next_conduction_band_eV": 0.41, "hole_mass_mₑ": 0.49, "hole_masses_by_direction_mₑ": {"along c": 0.18, "along a": 1.5, "along b": 13}, "hole_density_of_states_mass_mₑ": 2.1, "effective_density_of_valence_states_at_300_K_per_cm3": 7.6e+19, "valence_top_at": "near k = (0.46, 0.07, 0.5)", "distance_to_the_next_valence_band_eV": 0.49}, "structure": {"cell": {"a": 6.63, "b": 6.986, "c": 7.228}, "sites": [["Y", "4k", 0, 0, 0.2457], ["Hg", "2b", 0.5, 0, 0], ["Os", "2c", 0.5, 0, 0.5], ["O", "4g", 0.1978, 0, 0], ["O", "4h", 0.2189, 0, 0.5], ["O", "8n", 0, 0.3156, 0.3184]], "relaxed_in": "r²SCAN", "starting_structure": "a calculated one from the Alexandria database"}, "ground_state": {"method": "r²SCAN", "program": "dft", "energy_above_hull_meV_per_atom": 44, "magnetic_order": "none"}, "notes_on_the_results": {"notes": ["The gap of these bands, 0.72 eV, is well under HSE06's with spin–orbit coupling, 1.20, but HSE06 can overstate the gaps of such compounds, so either may be the nearer.", "The remaining notes are on the crystal's structure and ground state.", "At its size, the gap in r²SCAN is typically 20 to 40% too narrow, by our tests, and can be under half the real one."]}, "run_times": {"this_property": ["r²SCAN single point with band energies, 2 runs (12 atoms, 144 k-points): 4 s (bands at 1 k-point) and 12 s (bands at 64 k-points) on 4 vCPUs.", "r²SCAN single point with band energies, 5 runs (12 atoms, 144 k-points): from 5 s (bands at 255 k-points) to 28 s (bands at 320 k-points) on 16 vCPUs, summing to 71 s.", "BoltzTraP2, band interpolation and Boltzmann transport (12 atoms, 4 bands, 822 irreducible k-points): 28 s on 4 vCPUs (AMD EPYC).", "Together these used 22 vCPU-minutes."]}}